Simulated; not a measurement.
{"formula": "VTeF2", "space_group": "P2/c", "property": "magnetic moments under pressure", "method": {"name": "r²SCAN+U+rVV10 (U = 1 eV on V), from cells of slightly less and more volume with the shape and atoms relaxed, at 0 K", "program": "dft", "known_error": "In our tests of r²SCAN on three strongly magnetic metals, the net moment's fall with pressure was within 12% of the measured one in two of them, but three times too small in YFe₂, and in 29 crystals whose d ln m/d ln V was 1 or more, another meta-GGA found no magnetic order in half, and typically differed by a factor of two in the rest."}, "notes": ["Its molecules, chains or layers are only weakly bound to one another, so the modulus, and any slope per GPa, is rough.", "The values leave out spin–orbit coupling.", "The remaining notes are on the crystal's structure and ground state.", "r²SCAN+U+rVV10 can choose the wrong magnetic order, or give one to a crystal that really has none.", "With a U, an order of the d orbitals can distort a crystal far more than it really does."], "caution": "Some of these results are doubtful; see the notes after them.", "structure": {"cell": {"a": 8.211, "b": 3.097, "c": 5.831, "beta": 95.02}, "sites": [["V", "2e", 0, 0.2456, 0.25], ["Te", "2f", 0.5, 0.0088, 0.25], ["F", "4g", 0.1151, 0.2557, 0.9398]], "relaxed_in": "r²SCAN+U+rVV10 (U = 1 eV on V)", "starting_structure": "a calculated one from the Alexandria database"}, "values": {"log_moment_slope_with_log_volume": 0.06, "hydrostatic_bulk_modulus_GPa": 24.8}, "ground_state": {"method": "r²SCAN+U+rVV10", "program": "dft", "energy_above_hull_meV_per_atom": 147, "magnetic_order": "antiferromagnetic"}, "notes_on_the_results": {"notes": ["With 2% less and more volume (steps of 0.02 in ln V), and the shape and atoms relaxed, in the same magnetic order, the pressure changes by +0.54 and −0.46 GPa, which is a bulk modulus of 24.8 GPa. Each 1% of volume changes a by 0.84%, b by 0.11% and c by 0.04%, and the angles too.", "The integral of the spin density's size, which is 0.74 μB per atom, changes by −0.12% when squeezed and by +0.11% when stretched, so d ln m/d ln V is 0.06.", "Its elastic constants didn't settle whether the structure is mechanically stable, and these results are for it with its symmetry kept.", "The remaining notes are on the crystal's structure and ground state.", "The crystal's relaxation began in space group R-3m with 4 atoms in the primitive cell, and didn't keep that symmetry.", "The crystal comes out as a metal with its U, which suits insulators: a U favours moments, and an order of charges or orbitals that would open a gap can be missed."]}, "run_times": {"this_property": ["r²SCAN+U+rVV10 relaxation in a fixed cell, 7 runs (16 atoms, 288 k-points, spin-polarised): from 33 s (1 step) to 88 s (4 steps) on 16 vCPUs (AMD EPYC), summing to 6.8 min."]}}